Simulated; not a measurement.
{"formula": "La6PtSe5", "space_group": "C2/m", "property": "orbital make-up of the electronic states", "method": {"name": "r²SCAN+rVV10, with Löwdin's projections of the states", "program": "our DFT code", "known_error": "In our tests on 61 crystals, our DFT code and VASP agreed within 0.05 eV on a centre and 1 point on a share nine times in ten, but another choice of orbitals often changes a share by 10 to 60% of itself, and typically moves a centre by 0.1 eV, or by 0.3 for an early metal's d and 0.7 for a metal's p."}, "notes": ["Our DFT code projects the states on free atoms' orbitals, made orthogonal by Löwdin's method, and our own script averages over energy, so counts and shares are approximate.", "A shell's centre is the mean energy of the middle 80% of its filled states, over all its element's atoms, and its marks are the means around their 10% and 90% points. Its count includes its share of the bonds, so a formally empty shell has one too.", "Energies are from the Fermi level, and states are counted down to −12 eV, or −17 for La 5d and Se 4p. A shell may have gaps between its marks, so its centre is a mean and needn't be a level. Weight in a distant band can pull a mark far out, and the centre too.", "Densities of states are of both spins, and are converged to about 5%, except beside narrow peaks and in dips. Those at the Fermi level are averaged over about 0.1 eV, so beside a steep edge they take in its tail.", "The rest of the states lies in shells that aren't named, such as most elements' outer s, or in no orbital, as between the atoms. Most metals' empty p shells aren't projected on, so their neighbours' counts and shares take in part of that weight.", "The d shell of La is wide enough to take in part of the neighbours' states, so its weight in the filled states and at the Fermi level can be too high.", "The f shell of La is empty in the free atom, so its count is mixed in from other states, and its weight in the filled states and at the Fermi level depends much on the projection.", "These states are calculated without spin–orbit coupling, which would split Pt 5d and Se 4p."], "structure": {"cell": {"a": 7.48, "b": 12.893, "c": 7.454, "beta": 109.6}, "sites": [["La", "4i", 0.2442, 0, 0.7521], ["La", "8j", 0.2431, 0.1628, 0.2435], ["Pt", "2a", 0, 0, 0], ["Se", "2d", 0, 0.5, 0.5], ["Se", "4g", 0, 0.3343, 0], ["Se", "4h", 0, 0.1719, 0.5]], "relaxed_in": "r²SCAN+rVV10", "starting_structure": "a calculated one from the Alexandria database"}, "values": {"filled_shells": {"La 5d": {"electrons_per_atom": 2.1, "centre_eV": -2.92, "lower_mark_eV": null, "upper_mark_eV": -0.2}, "La 4f": {"electrons_per_atom": 0.2, "centre_eV": -2.67, "lower_mark_eV": -4.4, "upper_mark_eV": -0.2}, "Pt 5d": {"electrons_per_atom": 8.8, "centre_eV": -3.55, "lower_mark_eV": -4.1, "upper_mark_eV": -3.2}, "Se 4p": {"electrons_per_atom": 4.5, "centre_eV": -4.21, "lower_mark_eV": -5.0, "upper_mark_eV": -3.3}}, "states_at_the_fermi_level_per_eV_per_atom": 0.43, "mean_states_per_eV_per_atom_in_ranges_from_the_fermi_level": {"−1.5 to 0 eV": 0.33, "−0.3 to 0 eV": 0.64, "0 to 0.3 eV": 0.5, "0 to 1.5 eV": 0.84}, "shares_at_the_fermi_level_percent": {"La 5d": 72, "La 4f": 10, "Se 4p": 5, "Pt 5d": 1, "the rest": 12}, "states_at_the_fermi_level_per_eV_per_atom_of_its_element": {"La 5d": 0.63, "La 4f": 0.083, "Pt 5d": 0.059, "Se 4p": 0.05}}, "ground_state": {"method": "r²SCAN+rVV10", "program": "our DFT code", "energy_above_hull_meV_per_atom": 3, "magnetic_order": "none"}, "notes_on_the_results": {"notes": ["Part of La 5d lies far down, among the s bands, which pull its lower mark down to −7.9 eV, so that isn't given as a value.", "Within 1.5 eV of the Fermi level the density of states, per eV and atom and averaged over about 0.1 eV, is highest (1.86) at the upper end of that range. Unaveraged, it is under 0.002, as in a gap or a very light band, from about −2.98 to −0.83 eV."]}, "run_times": {"this_property": ["Our DFT code, r²SCAN+rVV10 single point with density of states (12 atoms, 180 k-points, 1,210-point k-mesh for the density of states): 73 s on 16 vCPUs (AMD EPYC)."]}}